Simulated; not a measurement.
{"formula": "La3InSn4", "space_group": "Fmm2", "property": "electric field gradients and quadrupole couplings", "method": {"name": "r²SCAN", "program": "dft", "known_error": "In our tests on 74 crystals, 83 quadrupole couplings of various elements lay typically 10% from the measured ones, and within 25% four times in five, though small ones can be far off."}, "notes": ["The gradients are for atoms at rest. Vzz is the tensor's principal value of largest size. A coupling is the size of eQVzz/h, for the isotope's tabulated quadrupole moment Q (Stone, IAEA, INDC(NDS)-0833, 2021). A site's number counts its element's sites in the structure's order.", "Spin–orbit coupling is left out, which can move the gradients at and beside In and Sn. In our tests it moved some heavy elements' by next to nothing, and Bi's in Bi₂Se₃ by over half."], "caution": "Some of these results are doubtful; see the notes after them.", "structure": {"cell": {"a": 12.378, "b": 12.411, "c": 12.356}, "sites": [["La", "8b", 0.25, 0.25, 0], ["La", "8c", 0, 0.1603, 0.2454], ["La", "8d", 0.1618, 0, 0.7429], ["In", "8c", 0, 0.1416, 0.9243], ["Sn", "8b", 0.25, 0.25, 0.2503], ["Sn", "8c", 0, 0.1465, 0.5599], ["Sn", "8d", 0.1421, 0, 0.4296], ["Sn", "8d", 0.1441, 0, 0.0551]], "relaxed_in": "r²SCAN", "starting_structure": "a guess, made by putting other elements into another crystal's structure, and relaxing or resizing it with learned potentials"}, "values": {"sites": {"La1": {"Vzz_1e21_V_per_m2": -6.92, "asymmetry": 0.42, "isotope": "139La", "quadrupole_coupling_size_MHz": 34.5, "highest_NQR_line_MHz": 7.25}, "La2": {"Vzz_1e21_V_per_m2": -5.48, "asymmetry": 0.69, "isotope": "139La", "quadrupole_coupling_size_MHz": 27.3, "highest_NQR_line_MHz": 5.55}, "La3": {"Vzz_1e21_V_per_m2": 5.45, "asymmetry": 0.95, "isotope": "139La", "quadrupole_coupling_size_MHz": 27.1, "highest_NQR_line_MHz": 5.25}, "In": {"Vzz_1e21_V_per_m2": 5.64, "asymmetry": 0.11, "Vzz_axis": "at 59° to its shortest bond (to Sn)", "isotope": "115In", "quadrupole_coupling_size_MHz": 105, "highest_NQR_line_MHz": 17.5}, "Sn1": {"Vzz_1e21_V_per_m2": 1.6, "asymmetry": 0.75}, "Sn2": {"Vzz_1e21_V_per_m2": 6.24, "asymmetry": 0.18}, "Sn3": {"Vzz_1e21_V_per_m2": 7.7, "asymmetry": 0.05}, "Sn4": {"Vzz_1e21_V_per_m2": 13.7, "asymmetry": 0.47}}}, "ground_state": {"method": "r²SCAN", "program": "dft", "energy_above_hull_meV_per_atom": 0, "magnetic_order": "none"}, "notes_on_the_results": {"notes": ["Among the atoms of In, Vzz lies along 2 different directions.", "By Löwdin's projections, In's p orbital along the axis of Vzz holds 0.63 electrons, and the two across it 0.73 each on average. These counts move charge from anions to cations, so they compare only between sites with like neighbours, and to about 0.03 electron. In our tests an imbalance of under 0.2 electron followed the gradient poorly.", "At La1, La2, La3, Sn1, Sn2, Sn3 and Sn4, a coarser mesh of k-points may change the gradient by up to a quarter, or by 0.04 × 10²¹ V/m² where it is small.", "Where the asymmetry is near 1, Vzz's sign and axis say little."]}, "run_times": {"this_property": ["r²SCAN single point with electric field gradients, 2 runs (16 atoms): 30 s (6×6×6 k-mesh) and 54 s (432 k-points) on 16 vCPUs (AMD EPYC).", "r²SCAN single point (16 atoms, 6×6×6 k-mesh): 25 s on 16 vCPUs (AMD EPYC).", "Together these used 29 vCPU-minutes."]}}